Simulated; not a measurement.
{"step": "cyclo[CH(SiI)CHCHCHCH]* → cyclo[CH(Si)CHCHCHCH]* + I*", "face": "CoSi₂(111)", "about": "Part of a network of reactions for the thermal atomic layer deposition of CoSi2 on itself. The slab was cut from the crystal at rev-vdW-DF2's lattice (a = 5.349 Å), and is 10.7 Å thick, with its lowest 50% of atoms held and Si outermost. In rev-vdW-DF2 it had the lowest surface energy of 18 endings of 9 low-index faces that aren't polar, each in its smallest cell, at chemical potentials midway between those of the film's equilibria with its two neighbouring solids. In rev-vdW-DF2's tests of this slab with Cl, CO and an adatom, a finer k-mesh than the energies' moved an energy of adsorption by up to 0.02 eV (1.6%), a wider cell (where the site was the same) by 0.01 eV (1.2%), and more held layers by 0.09 eV (7.5%), where the percentages are of those energies' mean size.", "method": "Plane-wave PAW DFT in our DFT code. rev-vdW-DF2 made the structures and vibrations, from starts that learned potentials proposed, and r²SCAN+rVV10, optB88-vdW and RPBE are single points on those structures. optB88-vdW is close kin to rev-vdW-DF2, so their agreement shows little, and RPBE has no dispersion, so it binds large fragments too weakly. A star marks what is adsorbed. Each fragment is alone in its cell on a clean face, where a film that grows is crowded and rough. Energies are electronic, with no zero-point energy unless they say so. The slab is Co36Si72, with its lowest 54 atoms held, in a cell of 1.12 nm² by 27.5 Å, with a dipole correction. Its k-mesh is 2×2 shifted for structures and 3×3 shifted for energies, which are extrapolated from a Gaussian smearing of 0.2 eV. Each energy had a search for lower electronic states. rev-vdW-DF2's also tested for a magnet, and the other methods have spin only where it found one. Wavenumbers are with the slab held still, so by the reduced mass the stretch of a bond to one of its atoms is too low, by up to about half where that atom is much the lighter. Reactants and products are each at their lowest found, and apart, from runs that aren't among those timed here. Atoms count as bonded within 1.22 times the sum of their covalent radii plus 0.1 Å, and hollows of different stacking aren't told apart.", "search": "The learned potential PET-MAD began 18 scans and 40 guesses with the bonds half made, and refined the lowest, which it also tried at 24 other places. Another learned potential climbed from 32 copies of the lowest tops. DFT tried 3 of the lowest paths, and a lower one may exist. Moves between sites and conformers are taken to be faster than the step. One calculator jumped between all these structures, which is the likely cause of any warning on its trajectory's energy.", "known_errors": ["Against 15 barriers of small molecules on Ru, Rh, Ir and NiAl, derived from measurements (three are those of functionals that match molecular beams, one of them RPBE), the mean absolute error was 0.41 eV (46% of the mean size) in rev-vdW-DF2, 0.50 (55%) in r²SCAN+rVV10, 0.35 (39%) in optB88-vdW and 0.16 (18%) in RPBE. On average rev-vdW-DF2 put the 7 from the gas 0.56 eV (77%) too low, the 5 splittings on the surface 0.29 eV (31%) too low and the 3 recombinations 0.28 eV (22%) too high. In rev-vdW-DF2, 29 differences between them of over 0.2 eV (0.87 on average) were 58% off, and 86% had the right sign. So rev-vdW-DF2 missed our pass mark (0.2 eV and 25%, with differences under 50% off and 85% right in sign). RPBE met it. Trends between faces are barely tested. No measured case had a halogen, a precursor or a large ligand, or was on Mo or a silicide.", "A random 162 steps were searched again on PET-MAD alone, about three times as hard and from another seed. In rev-vdW-DF2 its top was over 0.1 eV lower (about 14% of a typical barrier) in 24, and that much higher in 11. Only 10 of the lower ones were converged saddles that lead to the products, and those were at most 0.5 eV lower.", "As a test of the program alone, VASP made r²SCAN+rVV10 single points on the same structures for 1099 steps of smaller fragments without spin. Its barriers differed from our DFT code's by a mean 0.004 eV (0.6% of their mean size), and by at most 0.03."], "outcome": "The top is a saddle that was converged on DFT's forces, with a negative curvature along its mode. DFT relaxations from its two sides gave the structures before and after it. Those could stop at 0.05 eV/Å, so either may be a shelf and no true minimum.", "top_above_the_reactants_eV": {"rev-vdW-DF2": 0.33, "r²SCAN+rVV10": 0.37, "optB88-vdW": 0.35, "RPBE": 0.19, "range": "0.18 eV, 58% of their mean size (0.04 eV without RPBE)"}, "reaction_energy_eV": {"rev-vdW-DF2": -0.36, "r²SCAN+rVV10": -0.56, "optB88-vdW": -0.22, "RPBE": -0.79, "range": "0.57 eV, 118% of their mean size (0.34 eV without RPBE)", "signs": "agree"}, "rates": {"about": "By transition-state theory, at kT/h over the highest in free energy of the top and the two sides, with no tunnelling, diffusion or count of equivalent paths. Where two fragments meet, a constant is per site, and is to be multiplied by both coverages. The adsorbate's atoms vibrate harmonically on a rigid slab, with imaginary modes and those under 50 cm⁻¹ raised to that, which understates the entropy of what is loosely bound.", "°C": [200, 300, 400], "forward": {"rev-vdW-DF2_zero_point_change_to_the_top_eV": -0.03, "rev-vdW-DF2_prefactor_over_the_top_at_300_°C_per_s": "1.9e+14", "log10_rate_constant_per_s": {"rev-vdW-DF2": [10.9, 11.6, 12.1], "r²SCAN+rVV10": [10.5, 11.3, 11.8], "optB88-vdW": [10.7, 11.4, 11.9], "RPBE": [12.5, 12.9, 13.1], "range": [2.0, 1.6, 1.3], "range_without_RPBE": [0.4, 0.3, 0.3]}}, "backward": {"rev-vdW-DF2_zero_point_change_to_the_top_eV": -0.02, "rev-vdW-DF2_prefactor_over_the_top_at_300_°C_per_s": "4.5e+12", "log10_rate_constant_per_s": {"rev-vdW-DF2": [5.5, 6.8, 7.7], "r²SCAN+rVV10": [3.0, 4.7, 5.9], "optB88-vdW": [6.8, 7.8, 8.6], "RPBE": [2.4, 4.2, 5.5], "range": [4.4, 3.6, 3.1], "range_without_RPBE": [3.8, 3.1, 2.7]}}}, "in_rev-vdW-DF2": {"apart": {"cyclo[CH(SiI)CHCHCHCH]*": "Si to 1 Co and 2 Si; C to 1 Si (×2)", "I*": "I to 1 Co and 1 Si", "cyclo[CH(Si)CHCHCHCH]*": "Si to 3 Co and 4 Si"}, "along_the_path": {"before": {"eV_against_the_top_on_the_structures_mesh": -0.2, "parting_I1–Si2_Å": 2.87, "bonded": "I to 1 Co and 2 Si; Si to 1 Co and 2 Si"}, "top": {"eV_against_the_top_on_the_structures_mesh": 0.0, "parting_I1–Si2_Å": 3.34, "bonded": "I to 1 Co and 1 Si; Si to 1 Co and 2 Si"}, "after": {"eV_against_the_top_on_the_structures_mesh": -0.09, "parting_I1–Si2_Å": 3.98, "bonded": "I to 1 Co and 1 Si; Si to 1 Co and 2 Si"}}, "at_the_top": {"bonds_to_the_slab_Å": {"I1–Co(s)": [2.68], "I1–Si(s)": [2.82], "Si2–Co(s)": [2.19], "Si2–Si(s)": [2.4, 2.53]}, "own_bonds_Å": {"Si2–C3": 1.95, "C3–C5": 1.49, "C5–C7": 1.37, "C7–C9": 1.45, "C3–C11": 1.48, "C9–C11": 1.38}, "bader_charge_e": -0.03, "bader_charges_e": {"I1": -0.27, "Si2": 0.78, "C3": -0.58, "C5": -0.07, "C7": -0.03, "C9": -0.07, "C11": -0.07}, "work_function_eV": {"clean": 5.15, "with_it": 4.42}, "d_band_centre_of_the_bonded_atoms_when_clean_eV": -1.26, "largest_move_of_a_slab_atom_Å": 0.18, "wavenumbers_cm-1": "8i 35 38 58 71 80 99 143 167 211 238 453 556 674 709 753 805 806 882 890 907 949 973 1022 1070 1097 1201 1269 1366 1414 1511 3005 3107 3121 3133 3140", "structure_Å": "I1 0.00 0.00 2.10; Si2 1.49 2.93 1.47; C3 1.43 3.84 3.19; H4 1.07 3.11 3.92; C5 2.83 4.34 3.30; H6 3.70 3.71 3.48; C7 2.82 5.69 3.06; H8 3.70 6.34 3.02; C9 1.46 6.13 2.84; H10 1.16 7.16 2.64; C11 0.62 5.05 2.95; H12 -0.46 5.05 2.83; Co(s) -0.46 0.14 -0.54; Si(s) 1.51 -1.04 -0.05; Co(s) 1.43 3.48 -0.64; Si(s) 3.37 2.22 0.16; Si(s) -0.52 2.39 0.04"}}, "run_times": ["a search for a fragment's poses with the learned potential PET-MAD (120 atoms): 1,414 s on 16 vCPUs (AMD EPYC).", "a search for a step's saddles with the learned potential PET-MAD (120 atoms): 2,138 s on 16 vCPUs (AMD EPYC).", "rev-vdW-DF2 search for a saddle and its ends in our DFT code, with the learned potential PET-MAD choosing the steps, 2 runs (120 atoms): 723 to 1,150 s each on 16 vCPUs (AMD EPYC).", "rev-vdW-DF2 relaxation of a slab in our DFT code (108 atoms): 32 s on 16 vCPUs (AMD EPYC).", "rev-vdW-DF2 single point on a slab in our DFT code, with a search for lower electronic states, 3 runs (108 to 120 atoms): 19 to 362 s each on 16 vCPUs (AMD EPYC).", "r²SCAN+rVV10 single point on a slab in our DFT code, with a search for lower electronic states, 2 runs (108 to 120 atoms): 115 to 310 s each on 16 vCPUs (AMD EPYC).", "optB88-vdW single point on a slab in our DFT code, with a search for lower electronic states, 2 runs (108 to 120 atoms): 45 to 85 s each on 16 vCPUs (AMD EPYC).", "RPBE single point on a slab in our DFT code, with a search for lower electronic states, 2 runs (108 to 120 atoms): 34 to 84 s each on 16 vCPUs (AMD EPYC).", "searches for saddles and their ends with a learned potential, and not DFT (120 atoms): 39 s on one shared H100.", "rev-vdW-DF2 force constants of an adsorbate by finite differences in our DFT code, 2 runs (120 atoms): 753 to 815 s each on 16 vCPUs (AMD EPYC)."]}